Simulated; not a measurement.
{"formula": "Cd2NiF6", "space_group": "P4_2/mnm", "property": "effective masses", "method": {"name": "r²SCAN+U without spin–orbit coupling or phonons, as the bare bands' conductivity masses, averaged over each edge's carriers at 300 K", "program": "The DFT code and BoltzTraP2 26.3.1"}, "notes": ["A carrier's mass is the harmonic mean over directions.", "The distance to the next band is the least at one k-point, among the states within 0.1 eV of the edge.", "The moments are held in their order, which a real crystal may have lost at 300 K. Another order, even of nearly the same energy, can halve or double a heavy mass.", "These masses can depend strongly on the U, and with the same U two codes differed by a quarter in one of our tests. Real carriers in such a crystal may hop as small polarons, which are left out.", "The remaining notes are on the crystal's structure and ground state.", "In our tests on five chlorides and bromides, the gap in r²SCAN with a U was up to 1.5 eV too narrow. We have tested no fluoride, whose gap may be several eV too narrow.", "r²SCAN+U can choose the wrong magnetic order, or give one to a crystal that really has none."], "caution": "Some of these results are doubtful; see the notes after them.", "structure": {"cell": {"a": 4.965, "c": 10.058}, "sites": [["Cd", "4e", 0, 0, 0.3342], ["Ni", "2a", 0, 0, 0], ["F", "4f", 0.2868, 0.2868, 0], ["F", "8j", 0.3136, 0.3136, 0.347]], "relaxed_in": "r²SCAN+U (U = 2.4 eV on Ni)", "starting_structure": "a calculated one from the Alexandria database"}, "values": {"electron_mass_mₑ": 0.48, "electron_masses_by_direction_mₑ": {"in the ab plane": 0.49, "along c": 0.46}, "electron_density_of_states_mass_mₑ": 0.48, "effective_density_of_conduction_states_at_300_K_per_cm3": 8.2e+18, "distance_to_the_next_conduction_band_of_its_spin_eV": 1.54, "hole_mass_mₑ": 4.1, "hole_masses_by_direction_mₑ": {"in the ab plane": 3.9, "along c": 4.7}, "hole_density_of_states_mass_mₑ": 3.4, "effective_density_of_valence_states_at_300_K_per_cm3": 1.5e+20, "distance_to_the_next_valence_band_of_its_spin_eV": 0.03}, "ground_state": {"method": "r²SCAN+U", "program": "dft", "energy_above_hull_meV_per_atom": 41, "magnetic_order": "antiferromagnetic", "kind_of_order_is_decided_in_this_method": false}, "notes_on_the_results": {"notes": ["The magnetic cell is twice as large as the crystal's primitive cell. That folds the bands, so the next band can be the same one, brought from another wavevector.", "The remaining notes are on the crystal's structure and ground state.", "The magnetic order is undecided, since the lowest states are too close to rank with confidence."], "on_the_method": {"known_error": "We have no test on magnets or on bands as narrow as its holes', whose masses depend strongly on the functional and the U, and whose real carriers often hop as small polarons."}}, "run_times": {"this_property": ["r²SCAN+U single point with band energies, 8 runs (36 atoms, 96 k-points, spin-polarised): from 22 s (bands at 4 k-points) to 6.2 min (bands at 160 k-points) on 16 vCPUs, summing to 31 min.", "BoltzTraP2, band interpolation and Boltzmann transport (36 atoms, 22 bands, 235 irreducible k-points): 9 s on 4 vCPUs (Intel Xeon).", "Together these used 8.2 vCPU-hours."]}}